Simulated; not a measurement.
{"formula": "NaSnN", "space_group": "P6_3mc", "property": "infrared spectrum", "method": {"name": "r²SCAN+rVV10, from the harmonic vibrations at Γ and the Born charges, with the response to a field in r²SCAN", "program": "dft", "known_error": "In our tests of r²SCAN on 200 measured infrared and Raman lines of 41 crystals, half of the frequencies were within 1.6% and nine in ten within 7%, soft ones worst, but no intensity was compared with a measurement."}, "notes": ["By symmetry, the optical modes are 3E2, seen in Raman spectra alone; 2A1 + 2E1, seen in both Raman and infrared spectra; and 3B1, seen in neither.", "Only a few kinds of bond are examined in naming a mode's motion, so it may also stretch others.", "The lines are at their harmonic, transverse frequencies. Stability away from Γ wasn't calculated. Intensities are areas, averaged over directions and for a mole of the formula as it's written. A relative one has the largest as 100, and is null where symmetry forbids the line. Brackets give the direction of the field that is absorbed. Only the main shares of the kinetic energy are given.", "The values leave out spin–orbit coupling.", "The remaining notes are on the crystal's structure and ground state.", "One of its competing phases is an azide, and r²SCAN makes azides too stable beside N₂. So an azide can seem stable though the real one would release energy by giving off N₂.", "The gap in r²SCAN+rVV10 is typically 20 to 30% too narrow, by our tests."], "values": {"infrared_active_lines": 4, "strongest_line_cm-1": 415, "its_intensity_km_per_mol": 1762, "total_intensity_km_per_mol": 2120, "highest_polar_longitudinal_frequency_cm-1": 540, "lines": [{"frequency_cm-1": 40, "symmetry": "E2", "relative_intensity": null, "raman_active": true, "kinetic_energy": "Sn 82%"}, {"frequency_cm-1": 92, "symmetry": "B1", "relative_intensity": null, "raman_active": false, "kinetic_energy": "Sn 87%"}, {"frequency_cm-1": 132, "symmetry": "E2", "relative_intensity": null, "raman_active": true, "kinetic_energy": "Na 90%"}, {"frequency_cm-1": 137, "symmetry": "E1 (⊥ c)", "relative_intensity": 1, "raman_active": true, "kinetic_energy": "Na 84%, Sn 16%"}, {"frequency_cm-1": 236, "symmetry": "A1 (∥ c)", "relative_intensity": 7, "raman_active": true, "kinetic_energy": "Na 85%"}, {"frequency_cm-1": 253, "symmetry": "B1", "relative_intensity": null, "raman_active": false, "kinetic_energy": "Na 95%"}, {"frequency_cm-1": 415, "symmetry": "E1 (⊥ c)", "relative_intensity": 100, "raman_active": true, "kinetic_energy": "N 91%", "motion": "stretches Sn–N"}, {"frequency_cm-1": 415, "symmetry": "E2", "relative_intensity": null, "raman_active": true, "kinetic_energy": "N 91%", "motion": "stretches Sn–N"}, {"frequency_cm-1": 497, "symmetry": "A1 (∥ c)", "relative_intensity": 13, "raman_active": true, "kinetic_energy": "N 88%", "motion": "stretches Sn–N"}, {"frequency_cm-1": 543, "symmetry": "B1", "relative_intensity": null, "raman_active": false, "kinetic_energy": "N 91%", "motion": "stretches Sn–N"}]}, "structure": {"cell": {"a": 3.32, "c": 10.806}, "sites": [["Na", "2b", "1/3", "2/3", 0], ["Sn", "2a", 0, 0, 0.2443], ["N", "2b", "1/3", "2/3", 0.6456]], "relaxed_in": "r²SCAN+rVV10", "starting_structure": "a measured one from the Crystallography Open Database"}, "ground_state": {"method": "r²SCAN+rVV10", "program": "dft", "energy_above_hull_meV_per_atom": 0, "magnetic_order": "none"}, "notes_on_the_results": {"notes": ["The Born charges, as means over directions and each element's atoms, are 1.08 for Na, 1.81 for Sn and −2.90 for N. A line's dipole needn't follow from the mean Born charges, since their principal values run from 0.89 to 1.46 for Na, from 0.42 to 2.51 for Sn and from −3.40 to −1.88 for N."]}, "run_times": {"this_property": ["r²SCAN+rVV10 finite-difference Γ-point phonons with their ground state (6 atoms, 192 k-points): 18 s on 16 vCPUs (AMD EPYC).", "r²SCAN DFPT permittivity and Born charges with their ground state (6 atoms, 192 k-points, further k-points of its own for the field's response): 26 s on 4 vCPUs (AMD EPYC).", "Together these used 6.5 vCPU-minutes."]}}